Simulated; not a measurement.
{"material": "amorphous Al₀.₆B₀.₄O₀.₃₃N₀.₇₈ on Si", "family": "amorphous insulators on silicon, germanium and other cubic channels", "design": {"channel": "Si", "host": "Al", "guest": "B", "share": 0.4, "nitrogen": 0.7}, "what": "one periodic stack of amorphous Al₀.₆B₀.₄O₀.₃₃N₀.₇₈ and Si(001), with two interfaces", "formula": "Al45B30N67O28Si88", "method": "A stack is periodic, with two abrupt interfaces on Si(001), and has no native oxide, interlayer, hydrogen or fixed charge. The insulator has just enough extra anions to take the electrons of the faces' cut bonds. The insulator was melted and quenched between the faces by the learned potential PET-MAD, with every mass set to 25 u, under restraints that keep the channel whole, its back bonds free of anions, the anions apart and the film unpolarised. Then r²SCAN relaxed it for up to about eight steps at one k-point, with the channel's inner planes held, and lined up the two sides by the potentials at their atoms. The insulator's edges are medians over 6 cells of the glass alone, which PET-MAD quenched and r²SCAN relaxed. They are from PBE0 with 1/ε∞ of exact exchange, in one snapshot of PET-MAD's zero-point and 300 K vibrations. The channel's edges are HSE06's at r²SCAN's lattice, with the valence edge raised as spin–orbit coupling raises r²SCAN's. The code is our DFT code, but for the channel's lattice and spin–orbit shift and the glass's ε∞, which are VASP's.", "check_against_measurements": {"summary": "This method failed its check, against internal photoemission from one group on 12 channels and photoemission from seven groups on silicon. Between channels, a change in the insulator's conduction edge over the channel's valence edge was 0.68 eV off (root mean square), where 0.5 was allowed and predicting no change gives 0.70. A change of insulator was 0.69 eV off for electrons, against 0.64, and 0.87 for holes, against 0.92. Without silica, both were about twice as far off as predicting no change. Against internal photoemission, the conduction edges of insulators other than silica lay 0.5 eV too low on silicon, on average, and 0.5 eV too high on germanium. Barriers for holes were 0.7 eV too high on average, and Al₂O₃'s and HfO₂'s on silicon 0.9 to 2.3 eV too high. Nine of the alloy channels weren't compared, SiGe among them. The channel's gap, which the barrier for electrons subtracts, is unchecked, as are the density, the permittivity and the bonds.", "properties": {}}, "caveats": ["The potential feels no long-range field, and it sets where the ions near the interface end up, and so the interface's dipole. Melting eight pairs again in r²SCAN moved their mean barriers by up to 0.7 eV, and the standard errors leave that out.", "A stack has a gap if r²SCAN gives it over 0.3 eV at its one k-point. The others are averaged in, and the mean is unsound if they are the majority.", "By our own rule, a cell is partly crystallised if its cations' strongest Bragg peak is over half a perfect crystal's. Glassy ones have 0.15 to 0.4 of it, and some lie between.", "The hybrid's gaps of these glasses can miss those of real films by about 2 eV either way. Silica's is 9.9 eV against a measured 8.9 (Afanas'ev and Stesmans, 2000)."], "why_null": "On silicon, melts by this potential put the conduction edges of Al₂O₃, AlN and ZrO₂ 0.9 to 1.7 eV below those from internal photoemission, so such melts' barriers are left null where the cations are mostly Al or mostly Zr.", "against_photoemission": "This very pair wasn't compared. In the check's AlN on Si, the insulator's conduction edge over the channel's valence edge is 1.70 eV below one group's measured value, and the barrier for holes is 0.53 eV below what follows from that group's gap of the insulator. Nitrogen moves the valence edge, and this design may miss by another amount.", "this_stack": {"electron_barrier_ev": null, "hole_barrier_ev": null, "r2scan_gap_at_one_k_point_ev": 0.979}, "mean_of_all_stacks": {"electron_barrier_ev": null, "hole_barrier_ev": null, "percent_with_a_gap": 70.0}, "partly_crystallised": false, "strongest_bragg_peak_of_the_cations": 0.147, "mean_atom_of_the_channel_faces": {"bonds_to_insulator_anions": 2.062, "bonds_to_insulator_cations": 0.312, "bonds_along_the_face": 0.0, "share_with_under_four_bonds": 0.0}, "largest_force_left_ev_angstrom": 0.081, "quench_ps": 14.1, "structure_from_learned_potential": {"lattice_angstrom": [[10.88, 0.0, 0.0], [0.0, 10.88, 0.0], [0.0, 0.0, 31.506]], "sites_fractional": [["Si", 0.0457, 0.0511, 0.4402], ["Si", 0.2782, 0.2712, 0.433], ["Si", 0.9961, 0.487, 0.4303], ["Si", 0.2707, 0.7657, 0.427], ["Si", 0.49, 0.9607, 0.4341], ["Si", 0.7845, 0.2823, 0.4381], ["Si", 0.5001, 0.5001, 0.422], ["Si", 0.6913, 0.6999, 0.4415], ["Si", 0.1388, 0.3797, 0.3876], ["Si", 0.3914, 0.1253, 0.3937], ["Si", 0.1287, 0.8932, 0.3923], ["Si", 0.3777, 0.6307, 0.3816], ["Si", 0.6407, 0.3748, 0.3882], ["Si", 0.8834, 0.1288, 0.3946], ["Si", 0.6304, 0.8611, 0.3904], ["Si", 0.8676, 0.6283, 0.3951], ["Si", 0.0026, 0.2524, 0.3473], ["Si", 0.2576, 0.0072, 0.3474], ["Si", 0.9982, 0.7577, 0.3503], ["Si", 0.2517, 0.5033, 0.3427], ["Si", 0.5085, 0.2497, 0.3472], ["Si", 0.7562, 0.0002, 0.3494], ["Si", 0.5058, 0.7548, 0.3428], ["Si", 0.7574, 0.5057, 0.3456], ["Si", 0.125, 0.125, 0.3022], ["Si", 0.375, 0.375, 0.3022], ["Si", 0.125, 0.625, 0.3022], ["Si", 0.375, 0.875, 0.3022], ["Si", 0.625, 0.125, 0.3022], ["Si", 0.875, 0.375, 0.3022], ["Si", 0.625, 0.625, 0.3022], ["Si", 0.875, 0.875, 0.3022], ["Si", 0.0, 0.0, 0.259], ["Si", 0.25, 0.25, 0.259], ["Si", 0.0, 0.5, 0.259], ["Si", 0.25, 0.75, 0.259], ["Si", 0.5, 0.0, 0.259], ["Si", 0.75, 0.25, 0.259], ["Si", 0.5, 0.5, 0.259], ["Si", 0.75, 0.75, 0.259], ["Si", 0.125, 0.375, 0.2158], ["Si", 0.375, 0.125, 0.2158], ["Si", 0.125, 0.875, 0.2158], ["Si", 0.375, 0.625, 0.2158], ["Si", 0.625, 0.375, 0.2158], ["Si", 0.875, 0.125, 0.2158], ["Si", 0.625, 0.875, 0.2158], ["Si", 0.875, 0.625, 0.2158], ["Si", 0.0, 0.25, 0.1727], ["Si", 0.25, 0.0, 0.1727], ["Si", 0.0, 0.75, 0.1727], ["Si", 0.25, 0.5, 0.1727], ["Si", 0.5, 0.25, 0.1727], ["Si", 0.75, 0.0, 0.1727], ["Si", 0.5, 0.75, 0.1727], ["Si", 0.75, 0.5, 0.1727], ["Si", 0.125, 0.125, 0.1295], ["Si", 0.375, 0.375, 0.1295], ["Si", 0.125, 0.625, 0.1295], ["Si", 0.375, 0.875, 0.1295], ["Si", 0.625, 0.125, 0.1295], ["Si", 0.875, 0.375, 0.1295], ["Si", 0.625, 0.625, 0.1295], ["Si", 0.875, 0.875, 0.1295], ["Si", 0.9973, 0.0044, 0.0861], ["Si", 0.2465, 0.2508, 0.0885], ["Si", 0.9873, 0.5161, 0.0891], ["Si", 0.245, 0.7562, 0.0852], ["Si", 0.4943, 0.0068, 0.0858], ["Si", 0.7434, 0.2538, 0.0858], ["Si", 0.4967, 0.5078, 0.0854], ["Si", 0.7382, 0.7573, 0.0864], ["Si", 0.1184, 0.3879, 0.0537], ["Si", 0.3647, 0.1288, 0.0429], ["Si", 0.1206, 0.8832, 0.0414], ["Si", 0.3812, 0.6459, 0.0416], ["Si", 0.6087, 0.3721, 0.0422], ["Si", 0.8739, 0.1328, 0.0436], ["Si", 0.6116, 0.8791, 0.0417], ["Si", 0.8611, 0.636, 0.043], ["Si", 0.9885, 0.2842, 0.0073], ["Si", 0.2604, 0.9924, 0.9967], ["Si", 0.9675, 0.7836, 0.0006], ["Si", 0.259, 0.4972, 0.0126], ["Si", 0.4538, 0.2765, 0.9971], ["Si", 0.7481, 0.0012, 0.0031], ["Si", 0.47, 0.7886, 0.99], ["Si", 0.7606, 0.4759, 0.0052], ["N", 0.0928, 0.1859, 0.8951], ["B", 0.7614, 0.2948, 0.5279], ["Al", 0.3036, 0.3773, 0.5507], ["B", 0.6287, 0.7471, 0.7725], ["Al", 0.87, 0.7607, 0.7798], ["Al", 0.2673, 0.3424, 0.6448], ["N", 0.9905, 0.5268, 0.5999], ["N", 0.627, 0.0165, 0.608], ["N", 0.8211, 0.7297, 0.8346], ["B", 0.1226, 0.4938, 0.607], ["B", 0.4516, 0.8394, 0.4906], ["N", 0.7478, 0.4659, 0.6207], ["N", 0.9089, 0.3672, 0.4497], ["N", 0.4535, 0.0057, 0.8873], ["O", 0.8639, 0.9045, 0.9846], ["Al", 0.5061, 0.9193, 0.8275], ["N", 0.0612, 0.254, 0.5247], ["N", 0.344, 0.0002, 0.722], ["B", 0.7429, 0.6513, 0.8505], ["Al", 0.5314, 0.4956, 0.843], ["B", 0.4717, 0.9602, 0.7149], ["B", 0.1964, 0.7917, 0.8787], ["B", 0.062, 0.1739, 0.5566], ["B", 0.1689, 0.8053, 0.6489], ["N", 0.7342, 0.8452, 0.9072], ["O", 0.3841, 0.0809, 0.6302], ["Al", 0.9169, 0.4563, 0.6474], ["N", 0.1892, 0.9126, 0.8756], ["N", 0.6742, 0.9803, 0.8266], ["Al", 0.7025, 0.0043, 0.7673], ["O", 0.8571, 0.6854, 0.5543], ["N", 0.4771, 0.2287, 0.9474], ["Al", 0.2362, 0.8613, 0.7323], ["O", 0.6679, 0.0532, 0.9644], ["Al", 0.8309, 0.1419, 0.6889], ["O", 0.9584, 0.054, 0.6708], ["Al", 0.2706, 0.0679, 0.6745], ["B", 0.8482, 0.6868, 0.6787], ["Al", 0.0387, 0.1742, 0.6433], ["B", 0.1311, 0.1618, 0.9388], ["N", 0.1108, 0.707, 0.5287], ["O", 0.1899, 0.4662, 0.5722], ["O", 0.4912, 0.6097, 0.6658], ["O", 0.8342, 0.405, 0.5329], ["O", 0.6653, 0.6262, 0.765], ["N", 0.2404, 0.7362, 0.6825], ["B", 0.0331, 0.2511, 0.7995], ["N", 0.0127, 0.4757, 0.913], ["Al", 0.402, 0.748, 0.6577], ["N", 0.8753, 0.3804, 0.9886], ["Al", 0.0691, 0.0392, 0.8665], ["O", 0.3036, 0.2559, 0.591], ["N", 0.4341, 0.3011, 0.6472], ["N", 0.518, 0.7727, 0.7957], ["O", 0.556, 0.0203, 0.7399], ["N", 0.7625, 0.3354, 0.7683], ["B", 0.6531, 0.3013, 0.7914], ["N", 0.154, 0.1618, 0.4552], ["Al", 0.9743, 0.3899, 0.5029], ["O", 0.3513, 0.3919, 0.9916], ["N", 0.912, 0.2842, 0.651], ["Al", 0.4111, 0.3736, 0.7627], ["N", 0.0742, 0.3586, 0.824], ["O", 0.1461, 0.4613, 0.7353], ["O", 0.1986, 0.6748, 0.4596], ["B", 0.8587, 0.2482, 0.758], ["Al", 0.1544, 0.2941, 0.7302], ["B", 0.1622, 0.2317, 0.493], ["N", 0.6618, 0.5763, 0.8677], ["N", 0.3613, 0.8888, 0.9711], ["N", 0.0969, 0.2571, 0.9697], ["O", 0.7335, 0.9902, 0.6762], ["Al", 0.6906, 0.0764, 0.5604], ["Al", 0.5547, 0.2875, 0.6862], ["N", 0.2088, 0.6721, 0.8893], ["N", 0.2774, 0.2632, 0.7716], ["N", 0.7183, 0.8337, 0.7522], ["Al", 0.0852, 0.6253, 0.9274], ["O", 0.9306, 0.9597, 0.8838], ["N", 0.8397, 0.1147, 0.7495], ["N", 0.9888, 0.2929, 0.757], ["N", 0.0436, 0.5301, 0.4821], ["Al", 0.6756, 0.8467, 0.6948], ["Al", 0.311, 0.9623, 0.917], ["N", 0.4042, 0.0434, 0.812], ["N", 0.4247, 0.4602, 0.5229], ["O", 0.7315, 0.2525, 0.488], ["N", 0.5534, 0.9308, 0.487], ["Al", 0.5615, 0.0975, 0.9245], ["O", 0.3795, 0.5584, 0.826], ["B", 0.1893, 0.7988, 0.5358], ["Al", 0.5168, 0.6, 0.5141], ["Al", 0.6716, 0.4736, 0.7544], ["B", 0.753, 0.6943, 0.5275], ["B", 0.4847, 0.5313, 0.7018], ["N", 0.4392, 0.7536, 0.5259], ["N", 0.1765, 0.9417, 0.655], ["B", 0.6591, 0.1064, 0.8389], ["N", 0.5976, 0.4547, 0.7016], ["O", 0.249, 0.406, 0.9027], ["N", 0.9926, 0.747, 0.9489], ["Al", 0.4866, 0.9464, 0.6245], ["O", 0.1749, 0.5427, 0.9707], ["N", 0.9684, 0.6247, 0.7651], ["N", 0.3989, 0.3941, 0.4433], ["Al", 0.9876, 0.0254, 0.7715], ["N", 0.7594, 0.9815, 0.5201], ["Al", 0.3876, 0.6674, 0.7827], ["B", 0.6433, 0.792, 0.9269], ["N", 0.4167, 0.8082, 0.6049], ["N", 0.557, 0.723, 0.9475], ["Al", 0.7603, 0.2931, 0.6196], ["B", 0.8744, 0.9879, 0.5024], ["N", 0.3863, 0.5313, 0.7322], ["B", 0.117, 0.6347, 0.4895], ["N", 0.6664, 0.1554, 0.8813], ["N", 0.6816, 0.1949, 0.6616], ["Al", 0.8075, 0.8933, 0.8504], ["N", 0.3565, 0.2167, 0.8625], ["Al", 0.8896, 0.866, 0.9282], ["Al", 0.0146, 0.6817, 0.5768], ["N", 0.8911, 0.5656, 0.69], ["Al", 0.3937, 0.1238, 0.7619], ["B", 0.9508, 0.6458, 0.7215], ["Al", 0.0189, 0.9113, 0.6848], ["B", 0.3785, 0.8102, 0.5616], ["Al", 0.225, 0.5649, 0.6995], ["N", 0.0719, 0.0996, 0.59], ["B", 0.7541, 0.2389, 0.8866], ["N", 0.8409, 0.32, 0.8904], ["N", 0.2063, 0.0582, 0.9508], ["O", 0.2615, 0.7542, 0.7711], ["N", 0.1805, 0.4834, 0.6493], ["Al", 0.8118, 0.5255, 0.571], ["O", 0.9148, 0.9104, 0.8001], ["N", 0.5775, 0.5972, 0.4574], ["O", 0.0887, 0.9433, 0.7362], ["Al", 0.0087, 0.332, 0.8775], ["N", 0.2738, 0.3027, 0.4967], ["B", 0.6781, 0.8949, 0.4983], ["N", 0.7338, 0.2325, 0.566], ["Al", 0.3159, 0.5439, 0.8797], ["O", 0.6731, 0.6027, 0.5411], ["N", 0.0823, 0.7881, 0.6147], ["N", 0.5596, 0.3986, 0.7958], ["O", 0.641, 0.1823, 0.8045], ["N", 0.9293, 0.7717, 0.7], ["Al", 0.5925, 0.5659, 0.9214], ["N", 0.9815, 0.9948, 0.4855], ["N", 0.3772, 0.8569, 0.4532], ["B", 0.3759, 0.3943, 0.4871], ["Al", 0.029, 0.4681, 0.7754], ["Al", 0.1446, 0.9446, 0.5959], ["O", 0.7261, 0.7086, 0.6653], ["N", 0.4671, 0.4747, 0.8984], ["Al", 0.8604, 0.4322, 0.9331], ["B", 0.6732, 0.0667, 0.6465], ["N", 0.1817, 0.2169, 0.6763], ["O", 0.7208, 0.5118, 0.9529], ["N", 0.2588, 0.8865, 0.5535], ["Al", 0.2226, 0.2415, 0.8282], ["N", 0.0627, 0.1257, 0.8117], ["B", 0.403, 0.0958, 0.8534], ["B", 0.3923, 0.2091, 0.6196], ["N", 0.507, 0.8723, 0.6821], ["Al", 0.6557, 0.5544, 0.6572], ["Al", 0.1388, 0.3996, 0.9434], ["O", 0.4816, 0.2466, 0.7339], ["Al", 0.3948, 0.318, 0.9066], ["N", 0.7288, 0.771, 0.491]]}, "structure_after_r2scan": {"lattice_angstrom": [[10.88, 0.0, 0.0], [0.0, 10.88, 0.0], [0.0, 0.0, 31.506]], "sites_fractional": [["Si", 0.0417, 0.0416, 0.4375], ["Si", 0.2742, 0.2642, 0.4309], ["Si", 0.9913, 0.476, 0.4284], ["Si", 0.2664, 0.7568, 0.4251], ["Si", 0.4861, 0.9524, 0.4338], ["Si", 0.7785, 0.2728, 0.4351], ["Si", 0.4944, 0.4921, 0.4198], ["Si", 0.6876, 0.6893, 0.4393], ["Si", 0.1356, 0.3736, 0.3865], ["Si", 0.3898, 0.1192, 0.3935], ["Si", 0.127, 0.8868, 0.3912], ["Si", 0.3744, 0.625, 0.3805], ["Si", 0.637, 0.3691, 0.3869], ["Si", 0.8793, 0.1214, 0.3935], ["Si", 0.628, 0.8553, 0.3905], ["Si", 0.8651, 0.6219, 0.3947], ["Si", 0.9991, 0.2485, 0.3464], ["Si", 0.2558, 0.0035, 0.3468], ["Si", 0.9958, 0.7536, 0.3495], ["Si", 0.2476, 0.4989, 0.3419], ["Si", 0.5047, 0.2456, 0.3463], ["Si", 0.7528, 0.9957, 0.3485], ["Si", 0.5022, 0.7513, 0.3424], ["Si", 0.7541, 0.5015, 0.345], ["Si", 0.125, 0.125, 0.3022], ["Si", 0.375, 0.375, 0.3022], ["Si", 0.125, 0.625, 0.3022], ["Si", 0.375, 0.875, 0.3022], ["Si", 0.625, 0.125, 0.3022], ["Si", 0.875, 0.375, 0.3022], ["Si", 0.625, 0.625, 0.3022], ["Si", 0.875, 0.875, 0.3022], ["Si", 0.0, 0.0, 0.259], ["Si", 0.25, 0.25, 0.259], ["Si", 0.0, 0.5, 0.259], ["Si", 0.25, 0.75, 0.259], ["Si", 0.5, 0.0, 0.259], ["Si", 0.75, 0.25, 0.259], ["Si", 0.5, 0.5, 0.259], ["Si", 0.75, 0.75, 0.259], ["Si", 0.125, 0.375, 0.2158], ["Si", 0.375, 0.125, 0.2158], ["Si", 0.125, 0.875, 0.2158], ["Si", 0.375, 0.625, 0.2158], ["Si", 0.625, 0.375, 0.2158], ["Si", 0.875, 0.125, 0.2158], ["Si", 0.625, 0.875, 0.2158], ["Si", 0.875, 0.625, 0.2158], ["Si", 0.0, 0.25, 0.1727], ["Si", 0.25, 0.0, 0.1727], ["Si", 0.0, 0.75, 0.1727], ["Si", 0.25, 0.5, 0.1727], ["Si", 0.5, 0.25, 0.1727], ["Si", 0.75, 0.0, 0.1727], ["Si", 0.5, 0.75, 0.1727], ["Si", 0.75, 0.5, 0.1727], ["Si", 0.125, 0.125, 0.1295], ["Si", 0.375, 0.375, 0.1295], ["Si", 0.125, 0.625, 0.1295], ["Si", 0.375, 0.875, 0.1295], ["Si", 0.625, 0.125, 0.1295], ["Si", 0.875, 0.375, 0.1295], ["Si", 0.625, 0.625, 0.1295], ["Si", 0.875, 0.875, 0.1295], ["Si", 0.9994, 0.0014, 0.0857], ["Si", 0.2496, 0.2474, 0.0879], ["Si", 0.9928, 0.5104, 0.0879], ["Si", 0.2474, 0.7532, 0.0847], ["Si", 0.4973, 0.0033, 0.0853], ["Si", 0.7457, 0.2513, 0.0852], ["Si", 0.4992, 0.5048, 0.085], ["Si", 0.7418, 0.7532, 0.0858], ["Si", 0.1211, 0.3798, 0.0511], ["Si", 0.3672, 0.1237, 0.0416], ["Si", 0.1232, 0.8796, 0.0401], ["Si", 0.3823, 0.6397, 0.0403], ["Si", 0.6108, 0.3692, 0.0408], ["Si", 0.8754, 0.128, 0.0425], ["Si", 0.6143, 0.8735, 0.0408], ["Si", 0.8647, 0.6305, 0.0418], ["Si", 0.9919, 0.2747, 0.0046], ["Si", 0.2635, 0.9868, 0.9949], ["Si", 0.972, 0.7767, 0.9995], ["Si", 0.2634, 0.4882, 0.0105], ["Si", 0.459, 0.2686, 0.996], ["Si", 0.7524, 0.993, 0.0021], ["Si", 0.4735, 0.7816, 0.9893], ["Si", 0.7658, 0.4698, 0.004], ["N", 0.1093, 0.1753, 0.8878], ["B", 0.752, 0.2805, 0.5249], ["Al", 0.3022, 0.3616, 0.5489], ["B", 0.6242, 0.732, 0.7702], ["Al", 0.8663, 0.7441, 0.777], ["Al", 0.2629, 0.323, 0.6431], ["N", 0.9883, 0.5074, 0.598], ["N", 0.6163, 0.0002, 0.6042], ["N", 0.8194, 0.7129, 0.8314], ["B", 0.1206, 0.4761, 0.6059], ["B", 0.4471, 0.8262, 0.4892], ["N", 0.743, 0.4486, 0.6181], ["N", 0.9026, 0.3577, 0.4473], ["N", 0.46, 0.9943, 0.8852], ["O", 0.8681, 0.8969, 0.9827], ["Al", 0.507, 0.9058, 0.8277], ["N", 0.0568, 0.2391, 0.5226], ["N", 0.3403, 0.9827, 0.7205], ["B", 0.7445, 0.6337, 0.8486], ["Al", 0.5324, 0.4775, 0.842], ["B", 0.4682, 0.9431, 0.7131], ["B", 0.2011, 0.7798, 0.8766], ["B", 0.0569, 0.1575, 0.554], ["B", 0.1664, 0.7855, 0.6462], ["N", 0.7393, 0.829, 0.9045], ["O", 0.3773, 0.0613, 0.6282], ["Al", 0.9101, 0.4365, 0.6445], ["N", 0.1952, 0.9011, 0.8734], ["N", 0.6756, 0.9644, 0.8243], ["Al", 0.6993, 0.9881, 0.765], ["O", 0.855, 0.6681, 0.5525], ["N", 0.4852, 0.2189, 0.946], ["Al", 0.2326, 0.8421, 0.7303], ["O", 0.6773, 0.04, 0.9611], ["Al", 0.8239, 0.1199, 0.6849], ["O", 0.9526, 0.0338, 0.6671], ["Al", 0.2648, 0.0491, 0.6729], ["B", 0.8433, 0.6693, 0.6751], ["Al", 0.0327, 0.1567, 0.6412], ["B", 0.1377, 0.1528, 0.9339], ["N", 0.1098, 0.6899, 0.5264], ["O", 0.1903, 0.4508, 0.5713], ["O", 0.4884, 0.5904, 0.6639], ["O", 0.8291, 0.388, 0.5308], ["O", 0.6529, 0.6105, 0.76], ["N", 0.2366, 0.717, 0.6805], ["B", 0.0307, 0.2341, 0.798], ["N", 0.0152, 0.4676, 0.9103], ["Al", 0.3984, 0.7279, 0.6562], ["N", 0.8796, 0.3738, 0.9869], ["Al", 0.0718, 0.0241, 0.8631], ["O", 0.3015, 0.2384, 0.5889], ["N", 0.4278, 0.279, 0.6466], ["N", 0.5168, 0.759, 0.7949], ["O", 0.5554, 0.0034, 0.7366], ["N", 0.7595, 0.3185, 0.7642], ["B", 0.6527, 0.2837, 0.7888], ["N", 0.1494, 0.1537, 0.4524], ["Al", 0.9691, 0.3751, 0.5004], ["O", 0.3529, 0.3816, 0.988], ["N", 0.9035, 0.2642, 0.6479], ["Al", 0.4068, 0.3551, 0.763], ["N", 0.0704, 0.3437, 0.8216], ["O", 0.143, 0.4439, 0.7338], ["O", 0.1919, 0.6635, 0.4563], ["B", 0.8562, 0.2314, 0.7544], ["Al", 0.1516, 0.276, 0.7297], ["B", 0.1598, 0.2187, 0.4908], ["N", 0.6646, 0.5574, 0.8657], ["N", 0.3659, 0.8831, 0.9692], ["N", 0.089, 0.2461, 0.9627], ["O", 0.7282, 0.9702, 0.6713], ["Al", 0.6764, 0.0617, 0.5556], ["Al", 0.5493, 0.2672, 0.6852], ["N", 0.212, 0.6598, 0.8867], ["N", 0.2725, 0.2449, 0.7719], ["N", 0.7149, 0.8167, 0.7494], ["Al", 0.0879, 0.6166, 0.926], ["O", 0.9335, 0.9455, 0.8807], ["N", 0.8367, 0.0978, 0.7453], ["N", 0.9848, 0.2768, 0.7549], ["N", 0.0422, 0.5143, 0.4802], ["Al", 0.6706, 0.8293, 0.6921], ["Al", 0.3168, 0.9527, 0.9155], ["N", 0.4068, 0.0296, 0.8106], ["N", 0.4246, 0.4443, 0.5216], ["O", 0.7231, 0.2411, 0.4848], ["N", 0.5501, 0.9185, 0.4869], ["Al", 0.5673, 0.0864, 0.9233], ["O", 0.3797, 0.5387, 0.8238], ["B", 0.1874, 0.7833, 0.5328], ["Al", 0.5145, 0.5856, 0.5118], ["Al", 0.668, 0.4569, 0.7519], ["B", 0.7512, 0.6797, 0.5255], ["B", 0.4815, 0.5098, 0.6998], ["N", 0.4333, 0.7386, 0.5239], ["N", 0.172, 0.9228, 0.6525], ["B", 0.6626, 0.0904, 0.8367], ["N", 0.5941, 0.4339, 0.6989], ["O", 0.2499, 0.3914, 0.8999], ["N", 0.9987, 0.7401, 0.9474], ["Al", 0.4788, 0.9262, 0.622], ["O", 0.1806, 0.5343, 0.9679], ["N", 0.9631, 0.6068, 0.7617], ["N", 0.3922, 0.3866, 0.4414], ["Al", 0.9829, 0.0084, 0.7682], ["N", 0.7581, 0.9676, 0.5178], ["Al", 0.3875, 0.6522, 0.7824], ["B", 0.6473, 0.7811, 0.9255], ["N", 0.4083, 0.7871, 0.6033], ["N", 0.5584, 0.7139, 0.9454], ["Al", 0.7509, 0.2758, 0.6163], ["B", 0.8743, 0.974, 0.5007], ["N", 0.3828, 0.5091, 0.7296], ["B", 0.1143, 0.6197, 0.487], ["N", 0.6729, 0.1407, 0.8786], ["N", 0.6742, 0.1751, 0.6585], ["Al", 0.8087, 0.8763, 0.8484], ["N", 0.3682, 0.2092, 0.8602], ["Al", 0.8933, 0.8558, 0.9267], ["Al", 0.0131, 0.6615, 0.5742], ["N", 0.8831, 0.5473, 0.6868], ["Al", 0.3863, 0.1081, 0.7611], ["B", 0.9449, 0.6264, 0.7182], ["Al", 0.0154, 0.8926, 0.6817], ["B", 0.372, 0.792, 0.56], ["Al", 0.2221, 0.5455, 0.6982], ["N", 0.0661, 0.0831, 0.5877], ["B", 0.7595, 0.2246, 0.8851], ["N", 0.8454, 0.3067, 0.889], ["N", 0.2119, 0.052, 0.9478], ["O", 0.2611, 0.7349, 0.7685], ["N", 0.1765, 0.4643, 0.6482], ["Al", 0.8052, 0.5092, 0.5683], ["O", 0.9107, 0.893, 0.7962], ["N", 0.5723, 0.5879, 0.4553], ["O", 0.0849, 0.924, 0.7332], ["Al", 0.012, 0.3211, 0.8761], ["N", 0.2718, 0.2889, 0.4952], ["B", 0.676, 0.8808, 0.4969], ["N", 0.7193, 0.218, 0.5626], ["Al", 0.317, 0.5298, 0.8783], ["O", 0.6699, 0.5881, 0.5388], ["N", 0.0793, 0.7683, 0.6124], ["N", 0.5599, 0.381, 0.794], ["O", 0.6448, 0.1642, 0.8017], ["N", 0.9256, 0.7528, 0.696], ["Al", 0.5954, 0.5559, 0.9202], ["N", 0.9811, 0.9815, 0.4835], ["N", 0.3741, 0.8464, 0.4518], ["B", 0.3743, 0.3818, 0.4854], ["Al", 0.0247, 0.4502, 0.7735], ["Al", 0.1389, 0.9274, 0.5935], ["O", 0.7215, 0.6921, 0.6618], ["N", 0.4681, 0.4656, 0.8975], ["Al", 0.8637, 0.4225, 0.9315], ["B", 0.6641, 0.0481, 0.6427], ["N", 0.1756, 0.1982, 0.675], ["O", 0.7252, 0.5039, 0.9511], ["N", 0.2543, 0.8714, 0.5513], ["Al", 0.2198, 0.2302, 0.8327], ["N", 0.0529, 0.1077, 0.8086], ["B", 0.4089, 0.0863, 0.8514], ["B", 0.3878, 0.1895, 0.6179], ["N", 0.5014, 0.8544, 0.6799], ["Al", 0.6524, 0.536, 0.6553], ["Al", 0.1411, 0.3923, 0.9414], ["O", 0.477, 0.2284, 0.7331], ["Al", 0.4, 0.3073, 0.9061], ["N", 0.7257, 0.7574, 0.4896]]}, "definitions": "The barrier for holes is the channel's valence edge less the insulator's, and that for electrons is the insulator's conduction edge less the channel's. By our own rule, the glass's valence edge passes over one filled level for every 20 anions, which in oxides usually puts it 0.2 to 0.7 eV under the highest, and with nitrogen can put it further. Its conduction edge passes over up to as many empty levels that are spread over fewer than ten atoms.", "run_times": ["r²SCAN and HSE06 on the channel's crystal in our DFT code (8 atoms): 26 s on 16 vCPUs (Intel Xeon).", "melt, quench and vibrations of the glass with PET-MAD, 6 runs (137 atoms): 3,500 to 3,659 s each on 4 vCPUs (AMD EPYC).", "r²SCAN relaxation of the glass in our DFT code, 6 runs (137 atoms): 143 to 413 s each on 16 vCPUs (AMD EPYC, Intel Xeon).", "levels of the glass in our DFT code, once with HSE06 and twice with dielectric-dependent PBE0, 6 runs (137 atoms): 150 to 351 s each on 16 vCPUs (AMD EPYC, Intel Xeon).", "melt and quench of the insulator on the channel with PET-MAD, 10 runs (258 atoms): 602 to 1,133 s each on 16 vCPUs (AMD EPYC, Intel Xeon).", "r²SCAN relaxation of the stack in our DFT code, 10 runs (258 atoms): 82 to 277 s each on 16 vCPUs (AMD EPYC, Intel Xeon)."]}